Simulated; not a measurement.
{"formula": "Ba2PdCuP2", "space_group": "P-6m2", "property": "Bader charges", "method": {"name": "r²SCAN, with Bader's analysis of the density", "program": "our DFT code", "known_error": "In our tests on over 100 crystals, our DFT code's and VASP's mean charges of an element differed by 0.01 e in the median, and by about 0.3 e at most, in perchlorates, where our DFT code's match a calculation with all the electrons."}, "notes": ["Sites are numbered by element in the order of the structure's list, and are given only where an element's atoms differ by 0.05 e or more.", "A Bader charge is not an oxidation state: in a salt it's usually smaller, and in an alloy it also counts how the atoms share the space.", "Our own script averages the atoms' charges, and gives any maximum of the density on a bond between two like atoms of a non-metal or metalloid to those atoms.", "Electrons between the atoms, as in an electride, count as an atom's unless the density has a maximum there."], "values": {"mean_charges_e": {"Ba": 1.31, "Pd": -0.46, "Cu": 0.01, "P": -1.08}, "charges_of_unlike_sites_e": {"P1": -1.26, "P2": -0.91}, "mean_basin_volumes_Å3": {"Ba": 26.0, "Pd": 22.4, "Cu": 17.5, "P": 25.8}}, "structure": {"cell": {"a": 4.203, "c": 9.38}, "sites": [["Ba", "2g", 0, 0, 0.2497], ["Pd", "1c", "1/3", "2/3", 0], ["Cu", "1f", "2/3", "1/3", 0.5], ["P", "1d", "1/3", "2/3", 0.5], ["P", "1e", "2/3", "1/3", 0]], "relaxed_in": "r²SCAN", "starting_structure": "a calculated one from the Open Quantum Materials Database"}, "ground_state": {"method": "r²SCAN", "program": "our DFT code", "energy_above_hull_meV_per_atom": 11, "magnetic_order": "none"}, "run_times": {"this_property": ["Our DFT code, r²SCAN single point with Bader charges (6 atoms, 864 k-points): 20 s on 4 vCPUs (AMD EPYC)."]}}